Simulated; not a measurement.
{"material": "amorphous SiO₂/largely crystalline HfO₂ with an oxide layer of 75% Al and 25% Ac", "family": "dipole layers between amorphous silica and largely crystalline hafnia", "design": {"dopant": "Ac", "codopant": "Al", "share": 75}, "added_cations_1e14_per_cm2": {"Ac": 1.81, "Al": 5.44}, "method": "Learned potentials made this structure. NEP89 quenched the two films, and PET-MAD relaxed them, and then, with every mass set to 25 u, melted the middle of the stack at 5000 K, held it at 3200 K for 4.5 ps, cooled it to 1400 K in 9 ps and then to 100 K, and relaxed it. r²SCAN at 500 eV (PAW, Γ point, dipole correction) then relaxed it for up to 12 steps, towards 0.12 eV/Å. Atoms tagged 0 stayed where the potentials put them, and those tagged 2 moved as one body. The undoped stacks' and crystalline oxides' values were calculated beforehand in the DFT code, with the same PAW files. A threshold shift is the vacuum step of a blank, which is the same stack with a layer of HfO₂, less this stack's.", "check_against_measurements": "This method missed its check: for six elements, differences between mean shifts were 0.32 V off, where 0.25 was allowed and predicting no change gives 0.44. That supports a large change's direction, and not its size. The other quantities are unchecked. No measured shift was compared for Ac. Measured with Al alone, in other stacks: +40 mV for each 10¹⁴/cm² (Suarez-Segovia et al., IEEE Electron Device Letters), and +0.12 V for 0.56 nm of its oxide (Zheng et al., IEEE Transactions on Electron Devices, 2022).", "limits": "There is no silicon channel, gate metal or fixed charge, and the layer was put at the interface by hand. The potentials have no explicit long-range electrostatics. PET-MAD's energies favour large dipoles more than r²SCAN's do, so it probably exaggerates differences between layers. The slab's free faces can set its gap. The melt's height is fixed by an assumed volume for each oxide, which the added thickness mostly repeats.", "note": "This is one small glass. Its step scatters from glass to glass by 0.6 to 1.2 V, depending on the layer, so only the mean of many is a prediction. A state's shares are as the DFT code divides it among the atoms, and another division would give other shares.", "zero_of_the_shifts": "The blank only adds HfO₂ to HfO₂, which should shift nothing, yet its vacuum step lies 0.26 ± 0.05 V from that of the stack with no layer, for an unknown cause. So the zero of these shifts is unsure by about that much, and those from the blank were mostly more negative than the measured ones. This layer's mean shift is negative from the blank and positive from the stack with no layer, so the calculation doesn't show which way it moves a threshold.", "threshold_shift_of_all_cells_V": {"mean": -0.082, "standard_error": 0.082, "cells": 128, "mean_from_the_stack_with_no_layer": 0.183}, "r2SCAN": {"vacuum_step_hafnia_less_silica_eV": -1.308, "slab_gap_eV": 4.051, "highest_filled_state_shares": {"Si": 0.0, "O": 0.95, "Hf": 0.02, "Ac": 0.0, "Al": 0.03}, "lowest_empty_state_shares": {"Si": 0.0, "O": 0.4, "Hf": 0.6, "Ac": 0.0, "Al": 0.0}, "threshold_shift_V": 0.456, "largest_force_left_eV_per_angstrom": 0.118, "dopants": {"Ac": {"effective_coordination_number": 4.35, "oxygen_bond_angstrom": 2.504, "share_of_its_oxygens_on_Si": 0.4, "share_of_its_oxygens_on_Hf": 0.5}, "Al": {"effective_coordination_number": 3.93, "oxygen_bond_angstrom": 1.758, "share_of_its_oxygens_on_Si": 0.45, "share_of_its_oxygens_on_Hf": 0.5}}, "Si_O_Si_bridges": 43, "oxygens_on_one_Si": 10, "O_O_bonds": 0}, "structure_from_the_learned_potentials": {"cell_angstrom": [10.5, 10.5, 29.0], "elements": "Si O Si O O O O O O Si O O O O Si Si O Si O Si O O O O Si O Si Si O O Si O O Si Si Si O O O Si O Si O O O Si Si Si Si O O O O O O O O O O O Si Si O O Si O O Si O O O O O O O Hf Hf O O Hf O O O Hf O O Hf O Hf O O Hf O Hf O O Hf Hf O O Hf O O Hf O O O O Hf Hf Hf O O O O O Hf O Hf O O O O O O O O Hf Hf O O O Hf Hf Hf O O O O O O Hf Hf O Ac O Al O O O O O O Al O O Ac Al Al O Al O O Al", "tags": "00010100001101010001111001111001111101100101001000011001000111011110001111212111112121212121211111221211212122221112212222211211122122121222122211111111111111111111", "positions_angstrom": [[9.522, 5.212, 6.525], [1.116, 10.161, 7.735], [8.882, 2.516, 6.518], [1.418, 0.682, 12.915], [2.77, 6.05, 5.692], [9.451, 5.211, 12.574], [8.828, 3.955, 5.741], [6.67, 3.954, 9.091], [2.35, 8.626, 5.81], [1.227, 9.735, 6.145], [0.458, 7.211, 13.021], [1.593, 8.243, 10.12], [7.623, 1.512, 6.251], [4.276, 8.253, 10.171], [9.323, 7.994, 6.464], [3.473, 4.433, 9.243], [2.025, 3.406, 5.43], [4.542, 7.228, 8.975], [2.175, 1.933, 7.48], [2.495, 0.819, 11.665], [8.506, 1.049, 10.646], [0.098, 1.269, 9.14], [2.96, 2.363, 11.91], [5.944, 7.46, 8.156], [6.15, 8.318, 6.776], [3.238, 9.892, 11.797], [9.698, 6.784, 12.152], [0.004, 8.075, 9.552], [2.438, 0.802, 10.004], [8.635, 5.38, 7.892], [1.447, 2.0, 6.023], [8.347, 7.606, 12.582], [8.466, 2.84, 12.54], [7.638, 7.661, 14.036], [9.481, 3.84, 11.738], [1.987, 3.672, 11.717], [1.71, 0.561, 5.302], [4.306, 3.093, 9.549], [6.371, 8.724, 14.212], [3.375, 7.465, 6.26], [9.518, 6.581, 5.682], [7.6, 1.606, 11.843], [7.717, 8.217, 6.357], [4.405, 5.723, 9.546], [3.365, 7.484, 7.886], [2.111, 4.739, 6.406], [1.765, 0.445, 14.508], [8.258, 4.146, 8.867], [6.875, 0.624, 7.417], [3.033, 4.495, 7.701], [9.944, 7.774, 7.97], [6.269, 2.161, 11.067], [0.43, 3.14, 11.769], [5.924, 9.937, 6.869], [8.842, 2.826, 8.116], [9.778, 9.444, 9.968], [4.935, 7.755, 5.805], [0.576, 4.932, 6.904], [10.242, 9.147, 5.776], [3.068, 7.41, 12.365], [9.262, 0.36, 9.402], [5.834, 2.643, 9.564], [5.98, 1.523, 8.409], [9.895, 6.917, 10.535], [2.952, 8.422, 11.115], [8.988, 4.198, 10.273], [8.661, 8.759, 14.876], [1.67, 0.915, 8.633], [10.326, 1.927, 6.146], [8.086, 10.448, 8.262], [2.204, 4.34, 10.241], [0.295, 0.132, 15.204], [7.72, 0.651, 15.872], [8.427, 9.046, 19.582], [1.358, 4.76, 23.693], [1.235, 0.015, 18.295], [8.363, 6.205, 22.163], [10.086, 1.555, 17.915], [1.216, 9.037, 19.584], [10.136, 7.693, 19.592], [1.329, 3.748, 19.479], [1.268, 1.157, 20.003], [6.606, 2.369, 21.687], [10.194, 2.663, 19.631], [1.351, 2.316, 23.63], [6.723, 6.806, 18.049], [3.107, 3.612, 23.269], [1.388, 6.611, 20.09], [6.608, 3.619, 23.274], [3.561, 3.67, 17.529], [4.861, 10.01, 23.69], [3.047, 2.79, 19.552], [10.105, 7.612, 21.672], [3.036, 7.792, 19.529], [8.353, 1.246, 20.003], [2.552, 6.364, 14.979], [8.286, 0.128, 18.276], [4.707, 0.027, 18.363], [6.611, 10.339, 21.876], [8.364, 10.017, 23.688], [6.589, 2.846, 19.617], [3.111, 5.083, 21.878], [0.691, 7.779, 15.991], [6.59, 8.036, 19.572], [10.107, 10.338, 21.866], [8.418, 4.75, 16.373], [3.106, 2.362, 21.682], [4.736, 3.844, 19.827], [4.861, 0.953, 22.168], [10.111, 8.866, 23.256], [1.359, 0.95, 22.155], [10.1, 2.366, 21.676], [2.821, 1.347, 18.027], [5.242, 5.637, 16.199], [8.362, 6.541, 20.066], [8.359, 2.324, 23.639], [4.861, 6.201, 22.166], [6.517, 4.256, 18.163], [3.112, 8.864, 23.26], [6.621, 7.617, 21.681], [3.114, 7.61, 21.677], [3.113, 10.335, 21.869], [4.855, 4.762, 23.698], [6.479, 9.593, 18.005], [4.758, 9.04, 19.783], [1.36, 7.569, 23.625], [4.871, 1.299, 19.91], [1.339, 6.096, 16.673], [8.246, 5.441, 18.244], [8.37, 7.573, 23.638], [6.61, 5.09, 21.884], [6.832, 1.686, 17.999], [8.359, 0.957, 22.161], [1.36, 6.196, 22.159], [4.774, 5.275, 18.125], [4.854, 2.319, 23.643], [4.77, 6.524, 19.885], [4.866, 7.57, 23.636], [8.36, 4.767, 23.694], [10.11, 5.084, 21.874], [3.046, 6.583, 17.81], [6.616, 8.867, 23.266], [10.106, 3.613, 23.265], [1.362, 10.01, 23.68], [9.739, 2.901, 15.372], [7.225, 6.221, 14.499], [6.762, 4.927, 15.6], [2.84, 9.812, 14.822], [2.14, 4.738, 12.864], [10.101, 6.394, 18.048], [9.951, 9.542, 17.547], [3.077, 9.345, 17.88], [4.798, 1.191, 16.424], [3.327, 2.219, 16.516], [8.553, 3.824, 19.505], [2.165, 1.876, 15.256], [4.133, 7.991, 15.4], [6.431, 1.843, 16.26], [7.469, 10.141, 14.465], [6.648, 3.209, 15.26], [1.987, 6.398, 13.296], [0.685, 4.342, 16.176], [7.358, 0.587, 13.043], [10.154, 9.095, 15.8]]}, "structure_after_r2SCAN": {"cell_angstrom": [10.5, 10.5, 29.0], "elements": "Si O Si O O O O O O Si O O O O Si Si O Si O Si O O O O Si O Si Si O O Si O O Si Si Si O O O Si O Si O O O Si Si Si Si O O O O O O O O O O O Si Si O O Si O O Si O O O O O O O Hf Hf O O Hf O O O Hf O O Hf O Hf O O Hf O Hf O O Hf Hf O O Hf O O Hf O O O O Hf Hf Hf O O O O O Hf O Hf O O O O O O O O Hf Hf O O O Hf Hf Hf O O O O O O Hf Hf O Ac O Al O O O O O O Al O O Ac Al Al O Al O O Al", "tags": "00010100001101010001111001111001111101100101001000011001000111011110001111212111112121212121211111221211212122221112212222211211122122121222122211111111111111111111", "positions_angstrom": [[9.522, 5.212, 6.525], [1.116, 10.161, 7.735], [8.882, 2.516, 6.518], [1.054, 0.656, 12.629], [2.77, 6.05, 5.692], [9.265, 5.297, 12.551], [8.828, 3.955, 5.741], [6.67, 3.954, 9.091], [2.35, 8.626, 5.81], [1.227, 9.735, 6.145], [0.279, 7.302, 12.842], [1.533, 8.196, 10.116], [7.623, 1.512, 6.251], [4.216, 8.222, 10.201], [9.323, 7.994, 6.464], [3.444, 4.434, 9.245], [2.025, 3.406, 5.43], [4.542, 7.228, 8.975], [2.175, 1.933, 7.48], [2.34, 0.786, 11.625], [8.493, 1.169, 10.558], [0.114, 1.284, 9.139], [2.842, 2.311, 11.939], [5.944, 7.46, 8.156], [6.15, 8.318, 6.776], [3.11, 9.874, 11.827], [9.485, 6.86, 12.051], [-0.056, 8.084, 9.544], [2.468, 0.769, 9.974], [8.635, 5.38, 7.892], [1.447, 2.0, 6.023], [8.138, 7.708, 12.399], [8.369, 2.921, 12.476], [7.185, 7.821, 13.702], [9.418, 3.922, 11.727], [1.935, 3.66, 11.714], [1.71, 0.561, 5.302], [4.272, 3.09, 9.516], [5.952, 8.932, 13.746], [3.375, 7.465, 6.26], [9.518, 6.581, 5.682], [7.553, 1.679, 11.739], [7.717, 8.217, 6.357], [4.384, 5.722, 9.55], [3.365, 7.484, 7.886], [2.111, 4.739, 6.406], [1.23, 0.646, 14.286], [8.258, 4.146, 8.867], [6.875, 0.624, 7.417], [3.033, 4.495, 7.701], [9.944, 7.774, 7.97], [6.196, 2.199, 11.028], [0.357, 3.238, 11.788], [5.924, 9.937, 6.869], [8.842, 2.826, 8.116], [9.771, 9.478, 9.973], [4.935, 7.755, 5.805], [0.576, 4.932, 6.904], [10.242, 9.147, 5.776], [2.922, 7.43, 12.412], [9.263, 0.389, 9.386], [5.799, 2.662, 9.527], [5.98, 1.523, 8.409], [9.743, 6.924, 10.445], [2.867, 8.41, 11.114], [9.004, 4.249, 10.244], [8.108, 8.859, 14.734], [1.67, 0.915, 8.633], [10.326, 1.927, 6.146], [8.086, 10.448, 8.262], [2.169, 4.304, 10.225], [-0.241, 0.296, 14.963], [6.997, 0.844, 15.647], [7.632, 9.525, 19.25], [0.581, 5.31, 23.312], [0.498, 0.46, 17.975], [7.587, 6.755, 21.782], [9.306, 1.922, 17.559], [0.445, 9.548, 19.325], [9.37, 8.2, 19.178], [0.548, 4.243, 19.046], [0.529, 1.684, 19.638], [5.83, 2.92, 21.306], [9.44, 3.127, 19.243], [0.575, 2.867, 23.249], [5.914, 7.234, 17.67], [2.33, 4.162, 22.888], [0.628, 7.111, 19.697], [5.831, 4.169, 22.892], [2.776, 4.182, 17.149], [4.085, 10.561, 23.308], [2.282, 3.297, 19.144], [9.328, 8.162, 21.291], [2.281, 8.303, 19.175], [7.583, 1.735, 19.638], [2.025, 6.47, 14.888], [7.539, 0.536, 17.927], [3.918, 0.495, 18.001], [5.834, 10.889, 21.495], [7.587, 10.567, 23.306], [5.858, 3.281, 19.225], [2.334, 5.633, 21.496], [0.159, 7.996, 15.769], [5.786, 8.498, 19.197], [9.331, 10.888, 21.485], [7.747, 5.202, 16.058], [2.329, 2.912, 21.3], [3.986, 4.345, 19.426], [4.085, 1.504, 21.786], [9.334, 9.416, 22.874], [0.582, 1.501, 21.774], [9.323, 2.916, 21.295], [2.054, 1.84, 17.645], [4.634, 5.898, 15.812], [7.574, 7.052, 19.687], [7.583, 2.874, 23.258], [4.085, 6.752, 21.785], [5.819, 4.663, 17.795], [2.336, 9.415, 22.878], [5.845, 8.168, 21.3], [2.338, 8.161, 21.296], [2.336, 10.885, 21.488], [4.078, 5.313, 23.316], [5.686, 10.03, 17.659], [3.993, 9.552, 19.454], [0.584, 8.119, 23.244], [4.1, 1.806, 19.516], [0.76, 6.323, 16.487], [7.504, 5.909, 17.9], [7.594, 8.124, 23.257], [5.834, 5.64, 21.503], [6.14, 2.106, 17.625], [7.582, 1.508, 21.78], [0.584, 6.747, 21.778], [4.104, 5.74, 17.784], [4.077, 2.87, 23.262], [4.082, 7.035, 19.579], [4.09, 8.12, 23.255], [7.584, 5.318, 23.313], [9.333, 5.634, 21.492], [2.449, 7.05, 17.536], [5.84, 9.417, 22.884], [9.33, 4.164, 22.884], [0.585, 10.561, 23.299], [9.015, 3.193, 15.162], [6.572, 6.417, 14.036], [6.143, 5.194, 15.231], [2.374, 10.12, 14.7], [2.154, 4.768, 12.806], [9.356, 6.798, 17.736], [9.258, 9.822, 17.294], [2.263, 9.842, 17.646], [4.074, 1.718, 16.094], [2.571, 2.708, 16.139], [7.821, 4.302, 19.156], [1.48, 2.177, 14.875], [3.689, 8.162, 14.894], [5.752, 2.146, 15.892], [7.012, 10.264, 14.289], [6.213, 3.462, 14.906], [1.712, 6.38, 13.191], [0.037, 4.606, 15.946], [7.302, 0.646, 12.89], [9.615, 9.282, 15.597]]}, "run_times": ["melt and quench of 2 cells with the learned potential PET-MAD, 64 runs (164 atoms): 2,962 to 7,570 s each on 4 vCPUs (AMD EPYC).", "r²SCAN relaxation, 128 runs (164 atoms): 256 to 1,338 s each on 16 vCPUs (AMD EPYC, Intel Xeon).", "HSE06 single point, 4 runs (164 atoms): 573 to 1,251 s each on 16 vCPUs (AMD EPYC, Intel Xeon)."]}